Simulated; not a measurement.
{"formula": "Si3N4", "space_group": "P6_3/m", "property": "point defect", "of": {"defect": "P on Si's site"}, "method": {"name": "r²SCAN supercell at one k-point, searched from several starting structures in PBEsol, relaxed in VASP, given its energies by single points in our DFT code, corrected for its size, and set against HSE06's band edges, with VASP's changes of energy in a larger supercell of 168 atoms", "program": "VASP 6.6.1 for the supercells' structures, with our DFT code for their energies, our DFT code for the band edges and the permittivity, and pydefect 0.10.1 for the correction", "known_error": "Twenty donors' levels were 0.15 eV from measured ones on average, but the seven deeper than 0.1 eV were 0.4 off and the worst 1.4; formation energies were 0.5 eV off for Schottky and Frenkel pairs, nearly all in halides, and a like calculation of neutral oxygen vacancies was 0.8 eV off; those tests had no larger supercell. All those tests but the oxygen vacancies' had VASP's energies for the supercells, and not our DFT code's. The cells weren't relaxed again in our DFT code, which would usually change the energies only slightly. A capture's relaxation and emission peak are more sensitive to that."}, "notes": ["The remaining notes are on the crystal's structure and ground state.", "The gap in r²SCAN is typically 20 to 30% too narrow, by our tests."], "caution": "Some of these results are doubtful; see the notes after them.", "values": {"host_band_gap_eV": 5.77, "stable_charges": [1, -1, -3], "transition_levels": [{"charges": "+1/-1", "above_valence_band_eV": 4.03, "below_conduction_band_eV": 1.74}, {"charges": "-1/-3", "above_valence_band_eV": 5.01, "below_conduction_band_eV": 0.76}], "formation_energy_with_fermi_level_at_valence_band_top_eV": {"+1": -1.49, "0": 3.26, "-1": 6.57, "-2": 11.81, "-3": 16.59}, "formation_energy_with_fermi_level_in_mid_gap_eV": 1.4, "growth_for_these_energies": {"favours_the_defect": "most", "chemical_potentials_from_elements_at_0_K_eV": {"P": 0.0, "Si": -1.62}, "in_equilibrium_with": ["N₂ gas at 1000 K and 1 bar", "elemental P"]}, "capture_of_a_carrier": {"charge_before": -3, "captures": "hole", "zero_phonon_line_eV": 4.79, "relaxation_energy_eV": 1.25, "mean_phonon_energy_meV": 72, "huang_rhys_factor": null, "classical_barrier_to_nonradiative_capture_eV": 2.49, "emission_peak_if_radiative_eV": 3.53, "emission_width_at_300_K_eV": 0.75}}, "structure": {"cell": {"a": 7.606, "c": 2.906}, "sites": [["Si", "6h", 0.1755, 0.4061, 0.25], ["N", "2c", "1/3", "2/3", 0.25], ["N", "6h", 0.3303, 0.2991, 0.25]], "relaxed_in": "r²SCAN", "starting_structure": "a measured one from the Crystallography Open Database"}, "ground_state": {"method": "r²SCAN", "program": "our DFT code", "energy_above_hull_meV_per_atom": 0, "magnetic_order": "none"}, "notes_on_the_results": {"notes": ["Charges from +1 to −3 were calculated, in a supercell of 84 atoms whose images lie 9.6 Å apart. There, at one mean-value k-point, away from Γ, VASP relaxed 22 defect structures with PBEsol, and then, with r²SCAN, the best at each charge that the defect held. A relaxation stops, often at its first step in the second functional, once it is predicted to gain under 4 meV more in the first or 8 meV in the second, and that gain is counted. One that runs out of steps may have up to 50 meV left. The size correction (after Kumagai and Oba) uses a static permittivity of 7.7.", "Aligned by the mean electrostatic potential, HSE06's valence-band top lies 0.68 eV below r²SCAN's, and its conduction-band bottom 0.11 eV above r²SCAN's, whose gap is 4.98 eV with the supercell's settings. Unless it is said below, a deep level stays put while those edges move, so its depth changes by that edge's shift.", "The formation energies and levels are from single points in our DFT code with r²SCAN, at the same k-point, on the structures that VASP relaxed: the perfect cell's and the defect's at charges of +1, 0, −1, −2 and −3. The elements' energies are our DFT code's too, as the chemical potentials are. The structures, the spins, the orbitals that decide which states count, the changes in the larger supercell and the relaxation that follows a capture are VASP's. So are r²SCAN's own gap and band edges above, and the energy by which the perfect crystal traps a carrier, which therefore compares only roughly with the energies here.", "With r²SCAN, VASP also relaxed the states that are stable or nearly so in a larger supercell, of 168 atoms whose images lie 13.2 Å apart, and corrected them likewise. That changed their energies by 0.00 eV at +1, +0.01 eV at 0, +0.03 eV at −1, +0.02 eV at −2 and −0.05 eV at −3. The results include those changes, while the structures, the relaxation that follows a capture and any other state's energy are the first cell's. Counting from the valence-band top, the first cell alone gave (+1/−1) at 4.01 eV; (−1/−3) at 5.05 eV.", "The level (+1/−1) takes more than one electron at once (negative U), and there the charge 0 lies 0.71 eV higher. The level (−1/−3) takes more than one electron at once (negative U), and there the charge −2 lies 0.22 eV higher.", "At a charge of +1, it has 4 N at 1.66 Å, where Si had 4 N at 1.73 Å. At a charge of −1, it has 3 N at 1.72 to 1.77 Å, where Si had 4 N at 1.73 Å, and lies 1.4 Å off the site. At a charge of −3, it has 2 N at 1.78 Å, where Si had 4 N at 1.73 Å, and lies 1.8 Å off the site.", "At a charge of −3 the defect can capture a hole from the valence-band top, which frees 4.79 eV. The atoms then move, and give 1.25 eV to phonons, so the emission peaks at 3.53 eV. Of that relaxation, 0.22 eV is the correction for the cell's size, mostly for the ions' polarisation beyond it. The motion and its forces are only those within the cell. By the forces that set off that motion, the phonons' mean energy is 72 meV, and so the Huang–Rhys factor is 17. That makes the band 0.71 eV wide at half its height in the cold, and 0.75 eV at 300 K. The two states' parabolas cross 2.5 eV up, which is the classical barrier to capture without light. Any error in HSE06's gap passes into these energies. This capture is at the level (−2/−3), 4.79 eV above the valence-band top and 0.98 eV below the conduction-band bottom. That isn't among the levels above, since the state at a charge of −2 misses being stable by 0.22 eV where it comes nearest. In that state, with one unpaired electron and 59% of the atoms' spin on one P, it has 2 N at 1.73 to 1.76 Å, where Si had 4 N at 1.73 Å, and lies 1.6 Å off the site. Stiff modes rule the phonons' mean energy, and far softer ones may rule the atoms' motion, so that Huang–Rhys factor can't be trusted. The hole is taken from its band's edge, though by this method it first traps itself in this crystal, by 0.16 eV, which would lower the zero-phonon line by as much. In our tests in GaN, this method's emission peaks were 0.15 to 0.9 eV too low.", "N₂ is taken as no richer than at 1000 K and 1 bar, and all else is at 0 K. With the Fermi level less than 1.49 eV above the valence-band top, or less than 0.24 eV below the conduction-band bottom, its energy is below zero, so it would form until it had pushed the Fermi level back.", "The size correction reaches 2.3 eV in the first supercell, so the energy at a charge of −3 is less sure. Only the nearest neighbours are listed, so longer bonds may be left out. HSE06 often makes so wide a gap too narrow, by a few tenths of an eV or, in the widest, by over 2 eV, so levels may lie further from one edge or both than is given, and one just inside the true gap may be missed. The edges' error also passes into the formation energies of charged states, and of those with a shallow or localised carrier."]}, "run_times": {"this_property": ["Our DFT code, r²SCAN single point, 7 runs: from 5 s (14 atoms, 72 k-points) to 42 s (84 atoms, 1 k-point, spin-polarised, charged cell) on 4 vCPUs, summing to 2.5 min.", "Our DFT code, HSE06 single point with band energies (14 atoms, 63 k-points, bands at 6 k-points): 34 s on 16 vCPUs (AMD EPYC).", "Our DFT code, r²SCAN single point with band energies (14 atoms, 160 k-points, bands at 4 k-points): 6 s on 4 vCPUs (AMD EPYC).", "Our DFT code, r²SCAN DFPT Γ-point phonons, permittivity and Born charges with their ground state (14 atoms, 72 k-points, 72-point k-mesh for the density and further k-points of its own for the field's response): 18 s on 16 vCPUs (AMD EPYC).", "pydefect, finite-size charge corrections, 29 runs: 2 to 4 s each on 4 vCPUs, summing to 78 s.", "Its runs, timed or not, include those on the perfect crystal, and any on an element, but not those behind its hull of competing phases."]}}